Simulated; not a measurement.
{"formula": "Ac2MnScO6", "space_group": "P4/mmm", "property": "electric field gradients and quadrupole couplings", "method": {"name": "r²SCAN+U (U = 1.7 eV on Mn)", "program": "dft", "known_error": "In our tests on 74 crystals, none a known magnet or with a U, 83 quadrupole couplings lay typically 10% from the measured ones, but small ones can be far off, and in four salts with nearly degenerate d orbitals Fe's Mössbauer splittings were mostly 1.6 to 3 times too large."}, "notes": ["The gradients are for atoms at rest. Vzz is the tensor's principal value of largest size. A coupling is the size of eQVzz/h, for the isotope's tabulated quadrupole moment Q (Stone, IAEA, INDC(NDS)-0833, 2021). A site's number counts its element's sites in the structure's order.", "We haven't compared a gradient at Ac with measurement, so the known error doesn't cover it.", "The gradients are those of the magnetic state, whose order, uneven filling of the orbitals or slight distortion can give a site a gradient or an asymmetry that the structure's symmetry forbids. Where it makes a site's atoms differ, the largest is given. An NQR line leaves out the hyperfine field of that order, which would split it.", "The values leave out spin–orbit coupling.", "The remaining notes are on the crystal's structure and ground state.", "r²SCAN+U can choose the wrong magnetic order, or give one to a crystal that really has none."], "caution": "Some of these results are doubtful; see the notes after them.", "values": {"sites": {"Mn": {"Vzz_1e21_V_per_m2": -0.6, "asymmetry": 0.0, "isotope": "55Mn", "quadrupole_coupling_size_MHz": 4.79, "highest_NQR_line_MHz": 1.44}, "Sc": {"Vzz_1e21_V_per_m2": 2.83, "asymmetry": 0.0, "Vzz_axis": "along c (towards a neighbouring O)", "isotope": "45Sc", "quadrupole_coupling_size_MHz": 15.1, "highest_NQR_line_MHz": 3.23}, "Ac": {"Vzz_1e21_V_per_m2": 0.07, "asymmetry": 0.0}, "O1": {"Vzz_1e21_V_per_m2": -3.68, "asymmetry": 0.15, "isotope": "17O", "quadrupole_coupling_size_MHz": 2.28, "highest_NQR_line_MHz": 0.68}, "O2": {"Vzz_1e21_V_per_m2": 4.9, "asymmetry": 0.29, "isotope": "17O", "quadrupole_coupling_size_MHz": 3.03, "highest_NQR_line_MHz": 0.895}, "O3": {"Vzz_1e21_V_per_m2": 1.87, "asymmetry": 0.0, "isotope": "17O", "quadrupole_coupling_size_MHz": 1.16, "highest_NQR_line_MHz": 0.347}}}, "structure": {"cell": {"a": 4.064, "c": 7.962}, "sites": [["Mn", "1a", 0, 0, 0], ["Sc", "1b", 0, 0, 0.5], ["Ac", "2h", 0.5, 0.5, 0.243], ["O", "2e", 0, 0.5, 0.5], ["O", "2f", 0, 0.5, 0], ["O", "2g", 0, 0, 0.241]], "relaxed_in": "r²SCAN+U (U = 1.7 eV on Mn)", "starting_structure": "a calculated one from the Alexandria database"}, "ground_state": {"method": "r²SCAN+U", "program": "dft", "energy_above_hull_meV_per_atom": 49, "magnetic_order": "ferromagnetic", "kind_of_order_is_decided_in_this_method": false}, "notes_on_the_results": {"notes": ["At Mn, Ac, O1, O2 and O3, a coarser mesh of k-points may change the gradient by up to a quarter, or by 0.04 × 10²¹ V/m² where it is small.", "The remaining notes are on the crystal's structure and ground state.", "The Mn ions lie on a symmetry axis and, by a rough count from the net moment, may have their d level partly filled, and no run started from a Jahn–Teller distortion that alternates from ion to ion. So r²SCAN+U could have missed a gap that needs such a distortion, or an order of the orbitals or charges.", "The electrons with a U may settle in several states, and this is the lowest that a search found in this cell.", "The crystal comes out as a metal with its U, which suits insulators: a U favours moments, and an order of charges or orbitals that would open a gap can be missed."]}, "run_times": {"this_property": ["r²SCAN+U single point with electric field gradients, 2 runs (10 atoms, spin-polarised): 53 s (1,440 k-points) and 87 s (2,800 k-points) on 16 vCPUs (Intel Xeon)."]}}